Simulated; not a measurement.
{"formula": "CuAuGe", "space_group": "P4/nmm", "property": "orbital make-up of the electronic states", "method": {"name": "r²SCAN, with Löwdin's projections of the states", "program": "our DFT code", "known_error": "In our tests on 61 crystals, our DFT code and VASP agreed within 0.05 eV on a centre and 1 point on a share nine times in ten, but another choice of orbitals often changes a share by 10 to 60% of itself, and typically moves a centre by 0.1 eV, or by 0.3 for an early metal's d and 0.7 for a metal's p."}, "notes": ["Our DFT code projects the states on free atoms' orbitals, made orthogonal by Löwdin's method, and our own script averages over energy, so counts and shares are approximate.", "A shell's centre is the mean energy of the middle 80% of its filled states, over all its element's atoms, and its marks are the means around their 10% and 90% points. Its count includes its share of the bonds, so a formally empty shell has one too.", "Energies are from the Fermi level, and states are counted down to −12 eV, or −17 for Ge 4s and Ge 4p. A shell may have gaps between its marks, so its centre is a mean and needn't be a level. Weight in a distant band can pull a mark far out, and the centre too.", "Densities of states are of both spins, and are converged to about 5%, except beside narrow peaks and in dips. Those at the Fermi level are averaged over about 0.1 eV, so beside a steep edge they take in its tail.", "The rest of the states lies in shells that aren't named, such as most elements' outer s, or in no orbital, as between the atoms. Most metals' empty p shells aren't projected on, so their neighbours' counts and shares take in part of that weight.", "These states are calculated without spin–orbit coupling, which would split Au 5d."], "structure": {"origin_choice": 2, "cell": {"a": 3.929, "c": 6.203}, "sites": [["Cu", "2a", 0.75, 0.25, 0], ["Au", "2c", 0.25, 0.25, 0.296], ["Ge", "2c", 0.25, 0.25, 0.7139]], "relaxed_in": "r²SCAN", "starting_structure": "a calculated one from the Alexandria database"}, "values": {"filled_shells": {"Cu 3d": {"electrons_per_atom": 9.7, "centre_eV": -3.17, "lower_mark_eV": -4.9, "upper_mark_eV": -2.2}, "Au 5d": {"electrons_per_atom": 9.6, "centre_eV": -5.04, "lower_mark_eV": -6.3, "upper_mark_eV": -2.8}, "Ge 4s": {"electrons_per_atom": 1.7, "centre_eV": -8.47, "lower_mark_eV": -10.9, "upper_mark_eV": -1.8}, "Ge 4p": {"electrons_per_atom": 3.0, "centre_eV": -3.86, "lower_mark_eV": -7.0, "upper_mark_eV": -0.6}}, "states_at_the_fermi_level_per_eV_per_atom": 0.34, "mean_states_per_eV_per_atom_in_ranges_from_the_fermi_level": {"−1.5 to 0 eV": 0.41, "−0.3 to 0 eV": 0.35, "0 to 0.3 eV": 0.32, "0 to 1.5 eV": 0.3}, "shares_at_the_fermi_level_percent": {"Ge 4p": 51, "Au 5d": 12, "Cu 3d": 11, "Ge 4s": 7, "the rest": 19}, "states_at_the_fermi_level_per_eV_per_atom_of_its_element": {"Cu 3d": 0.11, "Au 5d": 0.12, "Ge 4s": 0.075, "Ge 4p": 0.52}}, "ground_state": {"method": "r²SCAN", "program": "our DFT code", "energy_above_hull_meV_per_atom": 113, "magnetic_order": "none"}, "notes_on_the_results": {"notes": ["Within 1.5 eV of the Fermi level the density of states, per eV and atom and averaged over about 0.1 eV, is highest (0.49) at −1.30 eV. Within 1.5 eV of the Fermi level it is lowest (0.27) at the upper end of that range."]}, "run_times": {"this_property": ["Our DFT code, r²SCAN single point with density of states (6 atoms, 486 k-points, 3,179-point k-mesh for the density of states): 31 s on 4 vCPUs (AMD EPYC)."]}}